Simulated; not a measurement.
{"formula": "AuInTe", "space_group": "P3m1", "property": "plasma frequency and Fermi velocity", "method": {"name": "r²SCAN+rVV10", "program": "The DFT code and BoltzTraP2 26.3.1", "known_error": "In our tests on 28 metals, its plasma frequencies missed the measured ones by 13% in the median and were mostly too high, most of all in the magnets Fe and FeSn, at 1.7 and 2.6 times the measured."}, "notes": ["BoltzTraP2 interpolated the bands from 306 irreducible k-points. The sums over the Fermi surface are at 300 K, without spin–orbit coupling. The plasma frequency is Drude's, unscreened. All electrons are taken to have one mean free path λ, which isn't calculated. Correlations that make electrons heavier are left out."], "structure": {"cell": {"a": 4.138, "c": 5.005}, "sites": [["Au", "1a", 0, 0, 0], ["In", "1b", "1/3", "2/3", 0.29], ["Te", "1c", "2/3", "1/3", 0.6826]], "relaxed_in": "r²SCAN+rVV10", "starting_structure": "a calculated one from the Alexandria database"}, "values": {"plasma_frequency_eV": 5.96, "rms_fermi_velocity_1e5_m_per_s": 9.54, "resistivity_times_mean_free_path_1e-16_ohm_m2": 14.9, "lowest_plasma_frequency_eV": 5.92, "highest_plasma_frequency_eV": 6.05, "resistivity_times_mean_free_path_along_best_axis_1e-16_ohm_m2": 13.8, "resistivity_times_mean_free_path_along_worst_axis_1e-16_ohm_m2": 15.6}, "ground_state": {"method": "r²SCAN+rVV10", "program": "dft", "energy_above_hull_meV_per_atom": 93, "magnetic_order": "none"}, "notes_on_the_results": {"notes": ["The plasma frequency is 5.92 eV in the ab plane and 6.05 along c, with a root mean square of 5.96. On their own k-mesh, these sums have 0.37 states per eV and atom at the Fermi level.", "The resistivity times λ is 15.6 × 10⁻¹⁶ Ω m² in the ab plane and 13.8 along c, with a harmonic mean of 14.9."]}, "run_times": {"this_property": ["r²SCAN+rVV10 single point with band energies, 3 runs (3 atoms, 800 k-points): from 10 s (bands at 101 k-points) to 24 s (bands at 320 k-points) on 4 vCPUs (Intel Xeon), summing to 48 s.", "BoltzTraP2, band interpolation and Boltzmann transport, 2 runs (3 atoms): 6 s (3 bands, 101 irreducible k-points) and 8 s (4 bands, 306 irreducible k-points) on 4 vCPUs (Intel Xeon).", "Together these used 4.1 vCPU-minutes."]}}